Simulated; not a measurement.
{"material": "amorphous Si₆₂B₃₁Al₇ oxynitride with 62% N", "nominal_atomic_percent": {"Al": 2.94, "B": 13.02, "N": 35.97, "O": 22.04, "Si": 26.03}, "how_its_cells_were_made": "The learned potential PET-MAD-S 1.6 cooled 6 melts of about 100 atoms (starting temperature 3900 to 4300 K) at 110 to 120 K/ps, with its pressure corrected to DFT's, to 45% of their starting temperature, and then to 300 K in a few ps. VASP, in r²SCAN+rVV10 without spin, then relaxed each glass's atoms and volume at 0 K. Springs kept the hot anions from pairing. So fast a quench leaves more disorder than a real glass has, and the composition may really crystallise or unmix.", "caution": "Some of these results are doubtful; see the notes after them.", "cells": 6, "density": {"method": "The volume that VASP's r²SCAN+rVV10 gave after the learned potential's quench.", "known_error": "It was 4% from the measured density (root mean square) in 45 oxide glasses and dense films.", "g_per_cm3": 2.57}, "thermal_conductivity": {"method": "Calculated by the harmonic theory of Allen and Feldman, in r²SCAN+rVV10 without spin, by our plane-wave PAW DFT code. That relaxed each cell's atoms again at its volume, to 0.003 eV/Å, and found its force constants by perturbation theory, at 500 eV and Γ. They were interpolated to 4×4×4 wavevectors, with the long-ranged forces of the Born charges. A mode's diffusivity sums its couplings to the others by the heat flux, and we gave that sum's delta function a Gaussian's standard deviation of 1.8 to 1.9 meV, which is four spacings of the lower half of the modes. The modes have Bose–Einstein statistics, and the structure is frozen at every temperature. Anharmonicity, the long free paths of sound waves, any electrons' heat and a film's interfaces are left out.", "known_error": "It usually reads low, and it failed its check on films. For about 55 bulk oxide glasses at room temperature, it gave a median 0.8 of the measured value, and 0.65 to 1.1 for eight in ten. About a quarter of those were measured as diffusivities, which we multiplied by our own heat capacities. For 19 oxide and nitride films the median was 0.8 too, but that range was 0.5 to 1.6, and it predicted the changes between one laboratory's films no better than assuming none. In–Zn and In–Ga–Zn oxides read 0.45 to 0.75, and no oxide of Hf or Zr could be checked. Other temperatures are nearly unchecked, and the cold values can be much lower still, as Si₃N₄'s was at 100 K.", "numerical_tests": "In tests on three to fourteen oxide cells each, other k-points, a higher cutoff or HSE06 moved the value at 300 K by under 2%. Twice the atoms moved Al₂O₃'s by 2%, and SiO₂'s by −1 ± 8%. VASP's force constants, with our own sum, agreed within 3% in two cells.", "cautions": ["Some of these results are doubtful; see the notes after them."], "at_300_k_w_per_m_k": 1.06, "its_standard_error_over_the_cells": 0.03, "by_cell_at_300_k_w_per_m_k": {"1": 1.08, "2": 1.13, "3": 0.968, "4": 1.09, "5": 0.991, "6": 1.09}, "thermal_diffusivity_at_300_k_mm2_per_s": 0.556, "by_temperature_w_per_m_k": {"100 K": 0.415, "150 K": 0.645, "200 K": 0.822, "250 K": 0.956, "300 K": 1.06, "400 K": 1.2, "500 K": 1.29, "600 K": 1.35}, "notes_on_the_results": {"cautions": ["In cells 2 and 6, halving or doubling the Gaussian changes the value at 100 K by 12 to 13%."]}}, "minimum_thermal_conductivity": {"method": "Cahill and Pohl's formula, for comparison, with the speeds of sound from Voigt's averages of VASP's r²SCAN+rVV10 elastic constants. For those a learned potential proposed how the ions follow a strain.", "known_error": "For about 75 oxides and nitrides, the value at 300 K was a median 1.0 times the measured one, and 0.7 to 1.6 for eight in ten. Such cells' Young's moduli average about a fifth under the measured ones, so the speeds are probably a tenth low.", "longitudinal_and_transverse_speeds_km_per_s": [8.3, 4.77], "at_300_k_w_per_m_k": 1.4, "at_high_temperature_w_per_m_k": 1.9}, "thermodynamics": {"method": "Our harmonic sums over the same r²SCAN+rVV10 modes of our DFT code, at constant volume.", "known_error": "They weren't checked against measurements. They leave out anharmonicity, expansion, the glass transition and the configurational entropy.", "heat_capacity_j_per_g_k": {"100 K": 0.204, "150 K": 0.361, "200 K": 0.505, "250 K": 0.632, "300 K": 0.743, "400 K": 0.914, "500 K": 1.03, "600 K": 1.11}, "vibrational_entropy_at_300_k_j_per_k_and_mole_of_atoms": 10.7, "zero_point_energy_mev_per_atom": 117.0}, "vibrations": {"method": "Our sums over the same harmonic r²SCAN+rVV10 modes and Allen–Feldman diffusivities of our DFT code, with the cells pooled. A participation ratio is 1 where all atoms share a mode's energy equally.", "known_error": "They weren't checked against measurements. In four cells of various glasses, VASP's wavenumbers agreed within about 5 cm⁻¹ (root mean square). So small a cell describes the lowest band poorly, and overstates a localised mode's participation ratio.", "columns": ["per cent of the modes", "their mean diffusivity in mm²/s", "per cent of the conductivity at 300 K", "their mean participation ratio at Γ", "per cent of the infrared intensity at Γ, by the Born charges of every cell"], "by_wavenumber_per_cm": {"0 to 100": [2.0, 1.427, 9.3, 0.31, 0.0], "100 to 200": [8.8, 0.781, 21.8, 0.42, 0.3], "200 to 300": [11.0, 0.682, 22.2, 0.44, 1.0], "300 to 400": [11.7, 0.593, 18.5, 0.47, 2.5], "400 to 500": [10.6, 0.475, 11.7, 0.45, 4.6], "500 to 600": [7.9, 0.376, 5.8, 0.41, 4.4], "600 to 700": [8.3, 0.324, 4.3, 0.34, 5.5], "700 to 800": [7.9, 0.273, 2.7, 0.33, 7.6], "800 to 900": [7.1, 0.202, 1.4, 0.23, 14.3], "900 to 1000": [6.9, 0.188, 1.0, 0.19, 15.9], "1000 to 1100": [6.4, 0.223, 0.8, 0.17, 14.1], "1100 to 1200": [4.4, 0.182, 0.3, 0.13, 8.8], "1200 to 1300": [3.1, 0.197, 0.2, 0.1, 7.3], "1300 to 1400": [2.5, 0.184, 0.1, 0.08, 7.5], "1400 to 1500": [0.8, 0.117, 0.0, 0.04, 2.8], "1500 to 1600": [0.3, 0.032, 0.0, 0.03, 0.9], "1600 to 1700": [0.1, 0.028, 0.0, 0.02, 0.3], "1800 to 1900": [0.2, 0.038, 0.0, 0.02, 0.9], "1900 to 2000": [0.2, 0.024, 0.0, 0.02, 1.2]}}, "dielectric_response": {"method": "Perturbation theory in r²SCAN+rVV10 by our DFT code, on a shifted 2×2×2 mesh, with the ions' part from the harmonic modes at Γ. One soft mode can dominate that part in a cell, so these are medians over every cell.", "known_error": "These weren't themselves checked against measurements. In 356 oxide cells both constants were a median 2% above those of a method in VASP, whose static constant erred by about 25% against measured oxides. That one was 1.6 to 1.8 times too high for five of nine films with much La or Zr, and only 0.4 to 0.6 of the four highest measured constants, those of Nb₂O₅, SrTa₂O₆, LaLuO₃ and a bismuth borate.", "electronic_dielectric_constant": 3.2, "static_dielectric_constant": 6.21, "mean_born_charges_e": {"Al": 2.81, "B": 2.03, "N": -2.16, "O": -1.86, "Si": 3.21}}, "notes_on_the_results": {"caution": ["In these cells, as last relaxed in r²SCAN+rVV10 by our DFT code, boron has only two neighbours within 2 Å at 7 of 78 sites. The learned potential's fast quench often leaves such atoms, which a real glass needn't have. In r²SCAN+rVV10, cells with them typically have a harmonic mode at 1,800 to 2,100 cm⁻¹, which cells without them lack."]}, "run_times": ["r²SCAN+rVV10 relaxation, perturbation theory with a field and Allen–Feldman sums in our DFT code, 6 runs (100 atoms): 338 to 372 s each on 16 vCPUs (AMD EPYC)."]}